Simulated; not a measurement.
{"formula": "CdF2", "space_group": "Fm-3m", "property": "the elastic constants, and the bulk, shear and Young's moduli", "method": {"name": "small strains, starting from the crystal as relaxed in LDA", "program": "our DFT code", "run_in": "LDA", "as_run": ["Our DFT code strained the relaxed crystal, in LDA."], "in_general": "The cell is strained slightly along each independent direction, its atoms are relaxed, and the elastic constants are read from the stresses, in the ground state's own method and magnetic order. The moduli are Hill's means for a dense polycrystal at 0 K. They say how a perfect crystal gives at first, and nothing of when it yields or breaks. Our DFT code, VASP or ABINIT gives the forces and stresses, and our own scripts fit the constants to them. Outside our DFT code they also relax the atoms, and they correct VASP's stress for its cutoff."}, "notes": ["Our DFT code strained the relaxed crystal, in LDA."], "values": {"bulk_modulus_in_GPa": 127, "shear_modulus_in_GPa": 36, "Young's_modulus_in_GPa": 98}, "structure": {"cell": {"a": 5.297}, "sites": [["Cd", "4a", 0, 0, 0], ["F", "8c", 0.25, 0.25, 0.25]], "relaxed_in": "LDA", "starting_structure": "a measured one from the Crystallography Open Database"}, "notes_on_the_results": {"notes": ["Elastic constants in GPa (atoms relaxed under strains of about 1%): C₁₁ = 205, C₁₂ = 87.9, C₄₄ = 25.4.", "A polycrystal, by Hill's mean: bulk modulus 127 GPa, shear modulus 35.8 GPa, Young's modulus 98.2 GPa, Poisson's ratio 0.37."]}, "run_times": {"this_calculation": ["Our DFT code, LDA relaxation in a fixed cell for the elastic constants, 2 runs (3 atoms, 8×8×8 k-mesh, 3 steps): 3 s each on 4 vCPUs (Intel Xeon)."]}}